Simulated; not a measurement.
{"formula": "Rb2PtSe2", "space_group": "Immm", "property": "effective masses", "method": {"name": "r²SCAN+rVV10 without spin–orbit coupling or phonons, as the bare bands' conductivity masses, averaged over each edge's carriers at 300 K", "program": "The DFT code and BoltzTraP2 26.3.1", "known_error": "In our tests against HSE06 with spin–orbit coupling, r²SCAN's mean masses were 8% off for the electrons of 12 semiconductors and 13% off for the holes of nine, which were mostly too light."}, "notes": ["A carrier's mass is the harmonic mean over directions.", "The distance to the next band is the least at one k-point, among the states within 0.1 eV of the edge.", "Coordinates of k are in the reciprocal axes of the conventional cell.", "The remaining notes are on the crystal's structure and ground state.", "The gap in r²SCAN+rVV10 is typically 20 to 30% too narrow, by our tests."], "caution": "The crystal's structure or ground state is in some doubt; see the notes after the results.", "values": {"electron_mass_mₑ": 0.66, "electron_masses_by_direction_mₑ": {"along a": 0.36, "along b": 0.59, "along c": 8.4}, "electron_density_of_states_mass_mₑ": 2.5, "effective_density_of_conduction_states_at_300_K_per_cm3": 9.7e+19, "conduction_bottom_at": "near k = (0.27, 0.51, 0.08)", "distance_to_the_next_conduction_band_eV": 2.07, "hole_mass_mₑ": 1.4, "hole_masses_by_direction_mₑ": {"along a": 0.82, "along b": 1.2, "along c": 11}, "hole_density_of_states_mass_mₑ": 2.4, "effective_density_of_valence_states_at_300_K_per_cm3": 9.3e+19, "valence_top_at": "Γ", "distance_to_the_next_valence_band_eV": 0.7}, "structure": {"cell": {"a": 3.78, "b": 7.55, "c": 10.059}, "sites": [["Rb", "4i", 0, 0, 0.3031], ["Pt", "2b", 0, 0.5, 0.5], ["Se", "4g", 0, 0.215, 0]], "relaxed_in": "r²SCAN+rVV10", "starting_structure": "a calculated one from the Materials Project"}, "ground_state": {"method": "r²SCAN+rVV10", "program": "dft", "energy_above_hull_meV_per_atom": 0, "magnetic_order": "none"}, "notes_on_the_results": {"notes": ["The remaining notes are on the crystal's structure and ground state.", "Learned potentials relaxed some other structures of this formula and put them higher, and DFT didn't calculate them, so one may still be lower."]}, "run_times": {"this_property": ["r²SCAN+rVV10 single point with band energies, 3 runs (5 atoms, 72 k-points): from 4 s (bands at 1 k-point) to 15 s (bands at 77 k-points) on 4 vCPUs, summing to 29 s.", "r²SCAN+rVV10 single point with band energies, 4 runs (5 atoms, 72 k-points): from 6 s (bands at 262 k-points) to 9 s (bands at 288 k-points) on 16 vCPUs (AMD EPYC), summing to 30 s.", "BoltzTraP2, band interpolation and Boltzmann transport (5 atoms, 2 bands, 689 irreducible k-points): 34 s on 4 vCPUs (AMD EPYC).", "Together these used 12 vCPU-minutes."]}}